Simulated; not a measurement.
{"formula": "ZrSn2Br8", "space_group": "C2/m", "property": "Mössbauer parameters", "of": {"nucleus": "119Sn"}, "method": {"name": "r²SCAN+rVV10", "program": "dft", "known_error": "In our tests its isomer shifts missed 27 measured ones by 0.12 mm/s on average, and its splittings were typically a quarter off, and too large for tin(II)."}, "notes": ["The parameters are for atoms at rest. Velocities are for the γ ray of 23.87 keV. The splitting has the sign of eQVzz, for the excited level's tabulated quadrupole moment Q of −132 mb (Stone, IAEA, INDC(NDS)-0833, 2021).", "The isomer shift is against CaSnO₃ or SnO₂, from the density at the nucleus by a straight line that is fitted to the measured shifts of 27 sites. How well it ranks similar crystals hasn't been tested.", "Spin–orbit coupling is left out, which can move the gradients at and beside Sn. In our tests it moved some heavy elements' by next to nothing, and Bi's in Bi₂Se₃ by over half.", "Where the asymmetry is near 1, the signs and Vzz's axis say little.", "The remaining notes are on the crystal's structure and ground state.", "The gap of a halide in r²SCAN+rVV10 is typically 25 to 35% too narrow, by our tests."], "structure": {"cell": {"a": 12.114, "b": 9.335, "c": 6.71, "beta": 109.65}, "sites": [["Zr", "2a", 0, 0, 0], ["Sn", "4i", 0.3295, 0, 0.5179], ["Br", "4i", 0.1195, 0, 0.75], ["Br", "4i", 0.4228, 0, 0.2066], ["Br", "8j", 0.1462, 0.1979, 0.2334]], "relaxed_in": "r²SCAN+rVV10", "starting_structure": "a calculated one from the Alexandria database"}, "values": {"sites": {"Sn": {"isomer_shift_mm_per_s": 4.02, "quadrupole_splitting_mm_per_s": 1.22, "Vzz_1e21_V_per_m2": -13.1, "asymmetry": 0.88, "Vzz_axis": "towards a neighbouring Br"}}}, "ground_state": {"method": "r²SCAN+rVV10", "program": "dft", "energy_above_hull_meV_per_atom": 45, "magnetic_order": "none"}, "notes_on_the_results": {"notes": ["By Löwdin's projections, Sn's valence shell holds 1.94 s and 1.43 p electrons, of which the p orbital along the axis of Vzz holds 0.53 electrons, and the two across it 0.45 each on average. These counts move charge from anions to cations, so they compare only between sites with like neighbours, and to about 0.03 electron. In our tests an imbalance of under 0.2 electron followed the gradient poorly. In a few test crystals an s electron was worth about +3.6 mm/s of shift, and a p electron −0.4."]}, "run_times": {"this_property": ["r²SCAN+rVV10 single point with electric field gradients (11 atoms, 120 k-points): 16 s on 16 vCPUs (Intel Xeon).", "r²SCAN+rVV10 single point (11 atoms, 120 k-points): 14 s on 16 vCPUs (Intel Xeon).", "Together these used 8.0 vCPU-minutes."]}}